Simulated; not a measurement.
{"formula": "Sc4Pt", "space_group": "I4/m", "property": "orbital make-up of the electronic states", "method": {"name": "r²SCAN, with Löwdin's projections of the states", "program": "our DFT code", "known_error": "In our tests on 61 crystals, our DFT code and VASP agreed within 0.05 eV on a centre and 1 point on a share nine times in ten, but another choice of orbitals often changes a share by 10 to 60% of itself, and typically moves a centre by 0.1 eV, or by 0.3 for an early metal's d and 0.7 for a metal's p."}, "notes": ["Our DFT code projects the states on free atoms' orbitals, made orthogonal by Löwdin's method, and our own script averages over energy, so counts and shares are approximate.", "A shell's centre is the mean energy of the middle 80% of its filled states, over all its element's atoms, and its marks are the means around their 10% and 90% points. Its count includes its share of the bonds, so a formally empty shell has one too.", "Energies are from the Fermi level, and states are counted down to −12 eV, or −17 for Sc 3d. A shell may have gaps between its marks, so its centre is a mean and needn't be a level. Weight in a distant band can pull a mark far out, and the centre too.", "Densities of states are of both spins, and are converged to about 5%, except beside narrow peaks and in dips. Those at the Fermi level are averaged over about 0.1 eV, so beside a steep edge they take in its tail.", "The rest of the states lies in shells that aren't named, such as most elements' outer s, or in no orbital, as between the atoms. Most metals' empty p shells aren't projected on, so their neighbours' counts and shares take in part of that weight.", "The d shell of Sc is wide enough to take in part of the neighbours' states, so its weight in the filled states and at the Fermi level can be too high.", "These states are calculated without spin–orbit coupling, which would split Pt 5d."], "caution": "The crystal's structure or ground state is in some doubt; see the notes after the results.", "values": {"filled_shells": {"Sc 3d": {"electrons_per_atom": 1.9, "centre_eV": -1.46, "lower_mark_eV": -4.2, "upper_mark_eV": -0.3}, "Pt 5d": {"electrons_per_atom": 9.0, "centre_eV": -4.08, "lower_mark_eV": -4.6, "upper_mark_eV": -3.0}}, "states_at_the_fermi_level_per_eV_per_atom": 0.53, "mean_states_per_eV_per_atom_in_ranges_from_the_fermi_level": {"−1.5 to 0 eV": 0.82, "−0.3 to 0 eV": 0.6, "0 to 0.3 eV": 0.66, "0 to 1.5 eV": 1.43}, "shares_at_the_fermi_level_percent": {"Sc 3d": 80, "Pt 5d": 5, "the rest": 15}, "states_at_the_fermi_level_per_eV_per_atom_of_its_element": {"Sc 3d": 0.53, "Pt 5d": 0.13}}, "structure": {"cell": {"a": 8.059, "c": 3.377}, "sites": [["Sc", "8h", 0.2332, 0.4208, 0], ["Pt", "2a", 0, 0, 0]], "relaxed_in": "r²SCAN", "starting_structure": "a calculated one from the Alexandria database"}, "ground_state": {"method": "r²SCAN", "program": "our DFT code", "energy_above_hull_meV_per_atom": 77, "magnetic_order": "antiferromagnetic"}, "notes_on_the_results": {"notes": ["Within 1.5 eV of the Fermi level the density of states, per eV and atom and averaged over about 0.1 eV, is highest (2.14) at +0.65 eV. Within 1.5 eV of the Fermi level it is lowest (0.52) at +0.05 eV.", "The remaining notes are on the crystal's structure and ground state.", "DFT often gives a metal weak moments that the real one lacks, so this one's may not be real."]}, "run_times": {"this_property": ["Our DFT code, r²SCAN single point with density of states, 2 runs (10 atoms, 275 k-points, 1,216-point k-mesh for the density of states, spin-polarised): 59 to 65 s each on 16 vCPUs (AMD EPYC)."]}}